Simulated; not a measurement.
{"formula": "Ba2Cu3O4Cl2", "space_group": "I4/mmm", "property": "sound speeds, the Debye temperature, and rough estimates of the thermal conductivity", "method": {"name": "Christoffel's equation for sound, starting from the crystal as relaxed in revPBE+D3", "program": "dft", "in_general": "The elastic constants, from strained cells in the ground state's own method, give the speeds and the Debye temperature. Cahill's model gives the conductivity of a glass, and Slack's formula a rough one for the crystal, with no scattering calculated and the anharmonicity guessed from Poisson's ratio. In our test on 51 measured crystals, with r²SCAN's elastic constants, Slack's was typically off by a factor of 2.6, either way. The ground state's own program gives the stresses. Our own scripts fit the elastic constants to them, and apply the published formulas.", "caveats": ["The ground state's runs didn't search the filling of the open d or f shell, so a state of lower energy, perhaps with a gap, may have been missed."]}, "structure": {"cell": {"a": 5.556, "c": 13.585}, "sites": [["Ba", "4e", 0, 0, 0.3579], ["Cu", "2a", 0, 0, 0], ["Cu", "4c", 0, 0.5, 0], ["O", "8h", 0.2459, 0.2459, 0], ["Cl", "4d", 0, 0.5, 0.25]], "relaxed_in": "revPBE+D3", "starting_structure": "a measured one from the Crystallography Open Database"}, "values": {"longitudinal_sound_speed_of_a_polycrystal_in_km/s": null, "shear_sound_speed_of_a_polycrystal_in_km/s": null, "Debye_mean_of_the_sound_speeds_in_km/s": null, "highest_sound_speed_in_any_direction_in_km/s": null, "lowest_sound_speed_in_any_direction_in_km/s": null, "acoustic_impedance_of_a_polycrystal_in_MRayl": null, "Debye_temperature_from_the_elastic_constants_in_K": null, "least_lattice_thermal_conductivity_at_300_K_by_Cahill's_model_in_W/(m_K)": null, "lattice_thermal_conductivity_at_300_K_by_Slack's_formula_in_W/(m_K)": null}, "notes_on_the_results": {"notes": ["Sound, from the elastic constants by the DFT code's revPBE+D3: not settled. A strained cell lies 0.7 meV per atom lower than it would if its stress were linear in the strain, so the stresses give no reliable elastic constants. That can happen where a strain lets an open shell's orbitals or spins settle into another state, or where the crystal is near an instability."]}, "run_times": {"this_calculation": ["revPBE+D3 relaxation in a fixed cell for the elastic constants, 5 runs (11 atoms, 12×12×12 k-mesh, spin-polarised): from 95 s (4 steps) to 23 min (6 steps) on 16 vCPUs, summing to 48 min."]}}